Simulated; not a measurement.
{"formula": "Sc2IrGa5", "space_group": "I4/mmm", "property": "relaxed structure and formation energy", "method": {"name": "r²SCAN", "program": "dft", "known_error": "On alloys and other crystals with few anions or none in our tests, it missed measured formation enthalpies by 0.05 eV per atom and volumes by 1.5% on average. Its competing phases and elements may have used any of our builds. Put on one zero, their energies agreed within 0.13 meV per atom in nine of ten, but about one magnetic run in fifty ended in another state."}, "notes": ["A learned potential took the relaxation's first steps, and DFT finished it. No distortion of lower symmetry was looked for, except any that an order of spins or orbitals brings, so the crystal may be unstable against one.", "The values with spin–orbit coupling rest on a further run, with no atom moved. All the others leave it out.", "The hull is built from a list of measured and predicted phases of these elements, in the same method. Most of those were relaxed by a learned potential and then loosely by DFT, which in a few left the potential's cell as it was.", "In our tests the cohesive energies of 22 transition metals missed by 0.4 eV per atom on average, and a compound carries its elements' errors in proportion.", "The states at the Fermi level are averaged over about 0.1 eV.", "A label such as Ga1 counts that element's sites, in the structure's order.", "The formation energy is relative to hcp Sc (ferromagnetic in r²SCAN, unlike the real metal; the moments lower that metal by about 40 meV per Sc atom), fcc Ir and α-Ga.", "Our list of phases has no other structure of this formula, so none was compared."], "values": {"formation_energy_eV_per_atom": -0.571, "energy_above_hull_meV_per_atom": 129, "cohesive_energy_eV_per_atom": 4.24, "band_gap_eV": 0.0, "states_at_fermi_level_per_eV_per_atom": 0.42, "unenhanced_sommerfeld_coefficient_mJ_per_K2_per_mol_of_atoms": 1.0, "density_g_per_cm3": 8.08, "volume_Å3_per_atom": 16.2, "magnetic_order": "none", "formation_energy_with_spin_orbit_eV_per_atom": -0.566, "band_gap_with_spin_orbit_eV": 0.0, "states_at_fermi_level_with_spin_orbit_per_eV_per_atom": 0.43, "dimensions_of_bonding": 3, "is_polar": false, "nearest_neighbours_Å": {"Ga–Ga": 2.83, "Sc–Ga": 2.83, "Sc–Ir": 2.83}, "neighbours": {"Sc": "2 Ir at 2.83 Å and 10 Ga (2 at 2.83 and 8 at 2.85 Å) [cuboctahedron]", "Ir": "4 Sc at 2.83 Å and 8 Ga at 2.85 Å [cuboctahedron]", "Ga1": "4 Sc at 2.83 Å and 8 Ga at 2.85 Å [cuboctahedron]", "Ga2": "6 Ga (4 at 2.83 and 2 at 2.85 Å), 4 Sc at 2.85 Å and 2 Ir at 2.85 Å [cuboctahedron]"}, "shortest_distances_of_other_pairs_Å": {"Sc–Sc": 4.0}, "lowest_mixture_of_other_formulas": [{"formula": "Sc3IrGa5", "space_group": "P-62m", "share_of_atoms": 0.45, "formation_energy_eV_per_atom": -0.812, "structure_is_by_analogy": true}, {"formula": "Sc2Ir3Ga9", "space_group": "Cmcm", "share_of_atoms": 0.35, "formation_energy_eV_per_atom": -0.663, "structure_is_by_analogy": true}, {"formula": "ScGa3", "space_group": "Pm-3m", "share_of_atoms": 0.2, "formation_energy_eV_per_atom": -0.513, "structure_is_from": "the Materials Project"}], "energy_above_that_mixture_meV_per_atom": 129}, "structure": {"cell": {"a": 5.654, "c": 8.107}, "sites": [["Sc", "4c", 0, 0.5, 0], ["Ir", "2a", 0, 0, 0], ["Ga", "2b", 0, 0, 0.5], ["Ga", "8f", 0.25, 0.25, 0.25]], "relaxed_in": "r²SCAN", "before_relaxation": {"source": "a calculated one from the Alexandria database", "space_group": "I4/mmm", "cell": {"a": 5.714, "c": 8.168}, "sites": [["Sc", "4c", 0, 0.5, 0], ["Ir", "2a", 0, 0, 0], ["Ga", "2b", 0, 0, 0.5], ["Ga", "8f", 0.25, 0.25, 0.25]]}}, "notes_on_the_results": {"notes": ["No lower state came from starting with parallel or opposed spins."]}, "run_times": {"relaxation_and_ground_state": ["The learned potential PET-MAD, first guess at the structure, which DFT may not use (8 atoms): 13 s on 4 vCPUs (AMD EPYC).", "r²SCAN single point, 10 runs: from 10 s (8 atoms, 75 k-points, spin-polarised) to 30 s (16 atoms, 150 k-points, spin-polarised, light settings) on 4 vCPUs (Intel Xeon), summing to 2.6 min.", "r²SCAN single point, 2 runs (16 atoms, spin-polarised, light settings): 15 s (256 k-points) and 28 s (216 k-points) on 16 vCPUs.", "r²SCAN relaxation (8 atoms, 7×7×7 k-mesh, 5 steps): 27 s on 4 vCPUs (Intel Xeon).", "r²SCAN single point with band energies (8 atoms, 7×7×7 k-mesh, bands at 153 k-points): 24 s on 4 vCPUs (Intel Xeon).", "r²SCAN single point with density of states (8 atoms, 5×5×5 k-mesh, 10×10×10 k-mesh for the density of states): 23 s on 4 vCPUs (Intel Xeon).", "r²SCAN+SOC single point with density of states (8 atoms, 5×5×5 k-mesh, 10×10×10 k-mesh for the density of states): 9 s on 16 vCPUs (AMD EPYC).", "Together these used 30 vCPU-minutes."]}}